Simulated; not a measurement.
{"formula": "Sr3CuFe2O8", "space_group": "Pmmm", "property": "surface energy and work function", "of": {"face": "(0 0 1)", "terminations": ["FeO2, with Sr at 1.84 Å beneath it as cut", "SrO, with FeO2 at 1.93 Å beneath it as cut"]}, "method": {"name": "r²SCAN on a slab", "program": "dft", "known_error": "In our r²SCAN tests on four faces of Fe and Ni, work functions were 0.25 to 1.0 eV too low, and Fe's mean surface energy matched measurement; other magnets' are untested."}, "notes": ["The slab was started in the crystal's magnetic order, and no other was tried at the face.", "The surface stress is rough: in our test on one face of a metal, it went from 0.8 to 1.9 N/m with the mesh and the thickness.", "The moments are sizes, for each element's outermost atoms, however deep those lie. Each is within a sphere whose radius is about 0.4 of its atom's shortest bond, so a change in that bond at the face changes the value by that alone.", "The cut breaks 27.5 Sr–O (2.68 to 2.74 Å) and 6.9 Fe–O (1.94 Å) bonds per nm², for the two new faces together.", "The slab's two sides differ, so its energy and stress are their means, and any pair of numbers is in the order of the terminations.", "The slab's atoms weren't shaken in DFT, so any distortion that orders the orbitals at the face may have been missed. In our tests with a U on six faces whose ions have a choice of orbitals, shaking lowered two surface energies, by 12 and 23%.", "The slab is bare and stoichiometric. A learned potential (PET-OMat) chose its cut and starting positions, from which r²SCAN relaxed it, with its middle held. A reconstruction may have been missed, and no other thickness was tried.", "The remaining notes are on the crystal's structure and ground state.", "r²SCAN binds monovalent Cu in oxides too weakly against divalent Cu and the metal, by about 0.1 eV for each Cu atom in our test against measurement. So it makes Cu₂O unstable against CuO and Cu, though the real one is stable.", "Without a U, r²SCAN can turn an insulating oxide or halide with moments into a metal.", "r²SCAN can give a metal moments that are too large, or that the real one lacks, and can choose the wrong order."], "caution": "Some of these results are doubtful; see the notes after them.", "values": {"mean_surface_energy_J_per_m2": 1.13, "work_function_eV": [6.1, 2.91], "mean_tensile_surface_stress_averaged_over_directions_N_per_m": 2.8, "outer_atoms_move_out_from_slab_middle_A": [{"Fe": -0.05, "O": 0.01}, {"Sr": -0.17, "O": 0.03}], "moment_within_spheres_of_topmost_atoms_μB": [{"Fe": 3.25}, {"Fe": 3.17}], "their_moment_within_spheres_in_the_crystal_μB": [{"Fe": 3.19}, {"Fe": 3.19}]}, "structure": {"cell": {"a": 3.755, "b": 3.868, "c": 11.53}, "sites": [["Sr", "1a", 0, 0, 0], ["Sr", "2q", 0, 0, 0.3271], ["Cu", "1h", 0.5, 0.5, 0.5], ["Fe", "2t", 0.5, 0.5, 0.168], ["O", "1d", 0.5, 0, 0.5], ["O", "1f", 0.5, 0.5, 0], ["O", "2r", 0, 0.5, 0.1689], ["O", "2s", 0.5, 0, 0.1663], ["O", "2t", 0.5, 0.5, 0.3374]], "relaxed_in": "r²SCAN", "starting_structure": "a calculated one, made by putting other elements into a structure from the Materials Project or the Crystallography Open Database and relaxing it with the learned potential PET-OMat", "slab": {"atoms": 28, "thickness_A": 23.1, "surface_cell": {"a": 3.75, "b": 3.87, "gamma": 90.0}}}, "ground_state": {"method": "r²SCAN", "program": "dft", "energy_above_hull_meV_per_atom": 14, "magnetic_order": "antiferromagnetic"}, "notes_on_the_results": {"notes": ["In r²SCAN+U (U = 2.5 eV on Fe) the crystal is a metal. Here it's relaxed and cut without the U, which our slabs keep only for closed shells, or for magnets with a clear gap. The slab's d or f electrons may still have settled in other orbitals than the crystal's, which isn't checked directly.", "Another cut of this face gives 0.93 J/m².", "The remaining notes are on the crystal's structure and ground state.", "The crystal's relaxation began in space group Pmm2 with 14 atoms in the primitive cell, and ended within 0.03 Å of the higher symmetry of space group Pmmm."]}, "run_times": {"this_property": ["The learned potential PET-OMat, first guess at the structure, which DFT may not use (28 atoms): 9 s on 4 vCPUs (AMD EPYC).", "The learned potential PET-OMat, screening and relaxations of candidate slabs, 4 runs: from 51 s (at most 96 atoms, 1 face) to 4.8 min (at most 151 atoms, 7 faces) on 16 vCPUs (Intel Xeon), summing to 8.8 min.", "r²SCAN relaxation in a fixed cell, 4 runs (spin-polarised, cell with vacuum): from 83 s (28 atoms, 100 k-points, 6 steps) to 7.3 min (84 atoms, 20 k-points, 8 steps) on 16 vCPUs (AMD EPYC), summing to 18 min.", "r²SCAN single point, 8 runs (spin-polarised): from 90 s (28 atoms, 630 k-points) to 5.4 min (84 atoms, 45 k-points, cell with vacuum) on 16 vCPUs, summing to 24 min.", "Together these used 13 vCPU-hours.", "These runs were for 4 cuts of its faces together."]}}